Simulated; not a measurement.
{"formula": "SrAg2SnSe4", "space_group": "I222", "property": "second-order optical susceptibility", "method": {"name": "r²SCAN perturbation theory to third order, for the electrons at low frequency with the ions held, on the structure from r²SCAN+rVV10", "program": "The DFT code, with our own scripts for the figures over directions", "known_error": "The error of these figures isn't known, since our tests against measurement counted no such run."}, "notes": ["The response has local fields but no excitons, and keeps r²SCAN's own gap, which is about 0.2 eV on its k-mesh, though a mesh can miss the band edges.", "The values leave out spin–orbit coupling.", "The remaining notes are on the crystal's structure and ground state.", "r²SCAN+rVV10 puts Cu's and Ag's filled d levels too high, so such a compound's gap is typically 0.6 to 1.1 eV too narrow, and can close."], "caution": "Some of these results are doubtful; see the notes after them.", "structure": {"cell": {"a": 7.175, "b": 7.374, "c": 8.004}, "sites": [["Ag", "4i", 0, 0, 0.316], ["Sr", "2b", 0.5, 0, 0], ["Sn", "2d", 0, 0.5, 0], ["Se", "8k", 0.2046, 0.2999, 0.1806]], "relaxed_in": "r²SCAN+rVV10", "starting_structure": "a calculated one, made by putting other elements into a structure from the Materials Project or the Crystallography Open Database and relaxing it with the learned potential PET-OMat"}, "values": {"powder_d_pm_per_V": null, "largest_d_with_pump_and_harmonic_polarised_alike_pm_per_V": null}, "ground_state": {"method": "r²SCAN+rVV10", "program": "dft", "energy_above_hull_meV_per_atom": 10, "magnetic_order": "none"}, "notes_on_the_results": {"notes": ["This run failed a check, so its figures are only in these notes, as calculated, and aren't given as values. In r²SCAN+rVV10 the gap is only 0.16 eV, under our limit of 0.3 eV, below which a response of third order may be far off. In r²SCAN+rVV10 the least direct gap is only 0.49 eV, under our limit of 0.7 eV, below which a response of third order depends strongly on the gap, and may not be converged.", "d = χ⁽²⁾/2 in pm/V, with x, y and z along a, b and c: d₁₄ = −17.0, and symmetry gives the rest.", "Kurtz and Perry's root mean square over orientations, as for a powder, is 14.4 pm/V. With the pump and its harmonic polarised alike, d reaches 19.7 pm/V, at θ = 55° from z and φ = 45° from x.", "The electrons' refractive index at low frequency is 2.930 for light polarised along a, 2.806 along b and 2.532 along c. Miller's ratio, the powder's d over the cube of the mean susceptibility of 6.62, is 0.049 pm/V. The run bounds its own numerical error at 0.11 pm/V in an entry of d."]}, "run_times": {"this_property": ["r²SCAN DFPT Raman tensors and χ⁽²⁾ with their ground state (8 atoms, 4×4×4 k-mesh, 7×7×7 k-mesh for the density and further k-points of its own for the field's response): 4.4 min on 16 vCPUs (AMD EPYC)."]}}